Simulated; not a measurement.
{"formula": "TaPd", "space_group": "P4/nmm", "property": "electric field gradients and quadrupole couplings", "method": {"name": "r²SCAN", "program": "dft", "known_error": "In our tests on 74 crystals, 83 quadrupole couplings of various elements lay typically 10% from the measured ones, and within 25% four times in five, though small ones can be far off."}, "notes": ["The gradients are for atoms at rest. Vzz is the tensor's principal value of largest size. A coupling is the size of eQVzz/h, for the isotope's tabulated quadrupole moment Q (Stone, IAEA, INDC(NDS)-0833, 2021).", "Spin–orbit coupling is left out, which can move the gradients at and beside Ta. In our tests it moved some heavy elements' by next to nothing, and Bi's in Bi₂Se₃ by over half."], "structure": {"origin_choice": 2, "cell": {"a": 3.287, "c": 6.068}, "sites": [["Ta", "2c", 0.25, 0.25, 0.1446], ["Pd", "2c", 0.25, 0.25, 0.6307]], "relaxed_in": "r²SCAN", "starting_structure": "a calculated one from the Materials Project"}, "values": {"sites": {"Ta": {"Vzz_1e21_V_per_m2": 6.12, "asymmetry": 0.0, "Vzz_axis": "along c (towards a neighbouring Pd)", "isotope": "181Ta", "quadrupole_coupling_size_MHz": 469, "highest_NQR_line_MHz": 100}, "Pd": {"Vzz_1e21_V_per_m2": null}}}, "ground_state": {"method": "r²SCAN", "program": "dft", "energy_above_hull_meV_per_atom": 0, "magnetic_order": "none"}, "notes_on_the_results": {"notes": ["In 10²¹ V/m², Vzz comes out as −6.75 (asymmetry 0.00) at Pd. That isn't given as a value, since it's what is left of large parts that cancel, on which our codes have disagreed.", "By Löwdin's projections, Ta's d orbitals hold 3.94 electrons, and dxy + dx²−y² − (dxz + dyz)/2 − dz² is −0.01, with z along the axis of Vzz. These counts move charge from anions to cations, so they compare only between sites with like neighbours, and to about 0.03 electron. A positive imbalance makes Vzz more positive, but uneven p orbitals, which aren't counted, often outweigh it."]}, "run_times": {"this_property": ["r²SCAN single point with electric field gradients (4 atoms, 14,976 k-points): 10 s on 16 vCPUs (AMD EPYC).", "r²SCAN single point with electric field gradients (4 atoms, 5,832 k-points): 28 s on 4 vCPUs (Intel Xeon).", "r²SCAN single point (4 atoms, 3,150 k-points): 20 s on 4 vCPUs (Intel Xeon).", "Together these used 5.9 vCPU-minutes."]}}